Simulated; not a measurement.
{"formula": "Na2Sn5Br12", "space_group": "C2/m", "property": "Mössbauer parameters", "of": {"nucleus": "119Sn"}, "method": {"name": "r²SCAN+rVV10", "program": "dft", "known_error": "In our tests its isomer shifts missed 27 measured ones by 0.12 mm/s on average, and its splittings were typically a quarter off, and too large for tin(II)."}, "notes": ["The parameters are for atoms at rest. Velocities are for the γ ray of 23.87 keV. The splitting has the sign of eQVzz, for the excited level's tabulated quadrupole moment Q of −132 mb (Stone, IAEA, INDC(NDS)-0833, 2021). A site's number counts its element's sites in the structure's order.", "The isomer shift is against CaSnO₃ or SnO₂, from the density at the nucleus by a straight line that is fitted to the measured shifts of 27 sites. How well it ranks similar crystals hasn't been tested.", "Spin–orbit coupling is left out, which can move the gradients at and beside Sn. In our tests it moved some heavy elements' by next to nothing, and Bi's in Bi₂Se₃ by over half.", "Where the asymmetry is near 1, the signs and Vzz's axis say little.", "The remaining notes are on the crystal's structure and ground state.", "The gap of a halide in r²SCAN+rVV10 is typically 25 to 35% too narrow, by our tests."], "structure": {"cell": {"a": 15.452, "b": 8.46, "c": 10.347, "beta": 109.48}, "sites": [["Na", "4g", 0, 0.2459, 0], ["Sn", "2c", 0, 0, 0.5], ["Sn", "4i", 0.2473, 0, 0.0033], ["Sn", "4i", 0.3378, 0, 0.6359], ["Br", "4i", 0.0656, 0, 0.8223], ["Br", "4i", 0.4834, 0, 0.1884], ["Br", "8j", 0.128, 0.2531, 0.5111], ["Br", "8j", 0.1906, 0.2302, 0.1537]], "relaxed_in": "r²SCAN+rVV10", "starting_structure": "a calculated one from the Alexandria database"}, "values": {"sites": {"Sn1": {"isomer_shift_mm_per_s": 4.12, "quadrupole_splitting_mm_per_s": -0.94, "Vzz_1e21_V_per_m2": 11.2, "asymmetry": 0.24, "Vzz_axis": "towards a neighbouring Br"}, "Sn2": {"isomer_shift_mm_per_s": 4.01, "quadrupole_splitting_mm_per_s": 0.46, "Vzz_1e21_V_per_m2": -5.05, "asymmetry": 0.81, "Vzz_axis": "at 52° to its shortest bond (to Br)"}, "Sn3": {"isomer_shift_mm_per_s": 3.78, "quadrupole_splitting_mm_per_s": 0.49, "Vzz_1e21_V_per_m2": -5.58, "asymmetry": 0.55, "Vzz_axis": "at 61° to its shortest bond (to Br)"}}, "mean_isomer_shift_mm_per_s": 3.94}, "ground_state": {"method": "r²SCAN+rVV10", "program": "dft", "energy_above_hull_meV_per_atom": 68, "magnetic_order": "none"}, "notes_on_the_results": {"notes": ["By Löwdin's projections, Sn1's valence shell holds 1.93 s and 1.43 p electrons, of which the p orbital along the axis of Vzz holds 0.42 electrons, and the two across it 0.51 each on average; Sn2's valence shell holds 1.93 s and 1.48 p electrons, of which the p orbital along the axis of Vzz holds 0.54 electrons, and the two across it 0.47 each on average; Sn3's valence shell holds 1.89 s and 1.52 p electrons, of which the p orbital along the axis of Vzz holds 0.56 electrons, and the two across it 0.48 each on average. These counts move charge from anions to cations, so they compare only between sites with like neighbours, and to about 0.03 electron. In our tests an imbalance of under 0.2 electron followed the gradient poorly. In a few test crystals an s electron was worth about +3.6 mm/s of shift, and a p electron −0.4."]}, "run_times": {"this_property": ["r²SCAN+rVV10 single point with electric field gradients (19 atoms, 72 k-points): 19 s on 16 vCPUs (Intel Xeon).", "r²SCAN+rVV10 single point (19 atoms, 72 k-points): 25 s on 16 vCPUs (Intel Xeon).", "Together these used 12 vCPU-minutes."]}}